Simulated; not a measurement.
{"formula": "Ti2Pd2InBi", "space_group": "I-42d", "property": "effective masses", "method": {"name": "r²SCAN without spin–orbit coupling or phonons, as the bare bands' conductivity masses, averaged over each edge's carriers at 300 K", "program": "The DFT code and BoltzTraP2 26.3.1", "known_error": "In our tests against HSE06 with spin–orbit coupling, r²SCAN's mean masses were 8% off for the electrons of 12 semiconductors and 13% off for the holes of nine, which were mostly too light."}, "notes": ["A carrier's mass is the harmonic mean over directions.", "The distance to the next band is the least at one k-point, among the states within 0.1 eV of the edge.", "Spin–orbit coupling on its heavy atoms can change the masses markedly.", "Spin–orbit coupling splits a degenerate valence top, and can make the holes' density-of-states mass lighter.", "The remaining notes are on the crystal's structure and ground state.", "Without spin–orbit coupling, the gap in r²SCAN of a compound of Pb, Bi or Po can be far wider than the real one, as it is in PbTe and Bi₂Te₃."], "structure": {"cell": {"a": 6.236, "c": 12.52}, "sites": [["Ti", "8c", 0, 0, 0.2439], ["Pd", "8d", 0.2456, 0.25, 0.125], ["In", "4a", 0, 0, 0], ["Bi", "4b", 0, 0, 0.5]], "relaxed_in": "r²SCAN", "starting_structure": "a calculated one from the Open Quantum Materials Database"}, "values": {"electron_mass_mₑ": 1.1, "electron_masses_by_direction_mₑ": {"in the ab plane": 1.1, "along c": 1.1}, "electron_density_of_states_mass_mₑ": 2.0, "effective_density_of_conduction_states_at_300_K_per_cm3": 7.2e+19, "conduction_bottom_at": "Γ", "distance_to_the_next_conduction_band_eV": 0.0, "hole_mass_mₑ": 1.4, "hole_masses_by_direction_mₑ": {"in the ab plane": 1.4, "along c": 1.4}, "hole_density_of_states_mass_mₑ": 4.0, "effective_density_of_valence_states_at_300_K_per_cm3": 2e+20, "valence_top_at": "Γ", "distance_to_the_next_valence_band_eV": 0.0}, "ground_state": {"method": "r²SCAN", "program": "dft", "energy_above_hull_meV_per_atom": 31, "magnetic_order": "none"}, "notes_on_the_results": {"notes": ["Two bands meet at the valence top, to within 5 meV."]}, "run_times": {"this_property": ["r²SCAN single point with band energies (12 atoms, 5×5×5 k-mesh, bands at 30 k-points): 25 s on 4 vCPUs (AMD EPYC).", "r²SCAN single point with band energies, 5 runs (12 atoms, 5×5×5 k-mesh): from 22 s (bands at 253 k-points) to 32 s (bands at 320 k-points) on 16 vCPUs (AMD EPYC), summing to 2.3 min.", "BoltzTraP2, band interpolation and Boltzmann transport (12 atoms, 10 bands, 623 irreducible k-points): 18 s on 4 vCPUs (AMD EPYC).", "Together these used 39 vCPU-minutes."]}}